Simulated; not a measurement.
{"material": "amorphous Si₆₂B₃₁La₇ oxynitride with 38% N", "family": "silicate glasses and oxynitrides", "design": {"base": "Si", "second": "La", "second_percent": 7, "third": "B", "third_percent": 31, "fourth": null, "fourth_percent": 0, "nitrogen": 38}, "nominal_atomic_percent": {"B": 12.3, "La": 2.78, "N": 22.93, "O": 37.41, "Si": 24.59}, "method": "One cell of this glass, which learned potentials quenched from the melt and DFT then relaxed. One cell's values scatter about the glass's. Springs kept the hot anions from pairing. So fast a quench leaves more disorder than a real glass has, and the composition may really crystallise or unmix. VASP then calculated the cells in r²SCAN+rVV10 at one k-point, without spin. A cell counts as relaxed if no force is over 0.15 eV/Å. A learned potential proposes how the ions follow a strain or a field, and directions in which it slides are pinned. That can leave one cell's modulus a fifth too high. The moduli are Voigt's averages, an upper bound. Neighbours are counted within 1.32 times the cation's usual distance to its three nearest anions, and their means are over the cations. The mean bond length averages each kind of bond's median. The formation energy is from the elements' crystals and molecules, whose runs had their own cutoff and k-meshes, with no correction. ε∞ and the Born charges are plain r²SCAN's. The spectrum is VASP's r²SCAN+U, with a U of 3 eV on La's 4f shell, in Dudarev's form. It is of independent electrons on a 2×2×2 mesh, with the empty bands raised by HSE06's shift from r²SCAN+U's levels. Tauc's line is fitted where α is 30,000 to 200,000 per cm, and no gap is given where it ends well below the cells' lowest transitions. The index is at 633 nm, from ε∞ in a finite field, with that spectrum's dispersion.", "check_against_measurements": {"summary": "Against measurements on dense films and bulk glasses of oxides and oxynitrides, this method's mean error, and its root-mean-square error in a change, were: density 1% low and 5% (45 cases); Young's modulus 18% low and 21% (29 cases); index 1% high and 3% (34 cases); dielectric constant κ 3% low and 37% (76 cases); Tauc gap 13% low and 23% (31 cases, and 1 with no value). Over amorphous materials of all sorts, they were 1% high and 2% for 50 bond lengths, and 1% high and 13% for 53 coordination numbers. No formation energy or thermal conductivity was compared. Those cases had no U on La, so the Tauc gap and the index with it haven't been compared with measurements.", "properties": {"density": {"bar": "met", "least_change_taken_as_resolved": "12%"}, "Young's modulus": {"bar": "missed, with an error in a change of 21% (23% among films), against a bar of 11% and 64% for predicting no change", "least_change_taken_as_resolved": "26%"}, "refractive index": {"bar": "missed, with an error in a change of 4.1% among films, against a bar of 3.5% and 19% for predicting no change", "least_change_taken_as_resolved": "7%"}, "dielectric constant κ": {"bar": "missed, with an error in a change of 37% (45% among films), against a bar of 15% and 90% for predicting no change", "least_change_taken_as_resolved": "45%"}, "Tauc gap": {"bar": "missed, with an error in a change of 23%, against a bar of 9% and 39% for predicting no change", "least_change_taken_as_resolved": "26%"}, "mean bond length": {"bar": "missed, with an error in a change of 2.7% among films, against a bar of 2% and 22% for predicting no change", "least_change_taken_as_resolved": "4%"}, "mean coordination number": {"bar": "missed, with an error in a change of 13% (15% among films), against a bar of 10% and 69% for predicting no change", "least_change_taken_as_resolved": "17%"}}}, "caution": "Some of these results are doubtful; see the notes after them.", "atoms_in_the_cell": {"B": 13, "La": 3, "N": 24, "O": 38, "Si": 25}, "density_g_per_cm3": 2.923, "youngs_modulus_gpa": 111.66, "mean_coordination": 3.854, "mean_bond_length_angstrom": 1.727, "formation_energy_ev_per_atom": -2.134, "static_dielectric_constant": 6.695, "refractive_index": 1.747, "tauc_gap_ev": 4.968, "bulk_modulus_gpa": 78.034, "shear_modulus_gpa": 44.257, "electronic_dielectric_constant": 2.988, "hse06_gap_between_levels_at_gamma_ev": 4.865, "failures": [], "structure_from_the_learned_potential": {"cubic_cell_side_angstrom": 10.782, "positions_angstrom": {"B": [[7.254, 8.479, 7.921], [10.661, 8.824, 4.111], [4.833, 1.104, 4.94], [6.677, 10.146, 1.829], [10.625, 10.332, 6.015], [0.909, 4.2, 7.561], [3.801, 9.152, 8.982], [10.018, 9.068, 8.439], [8.099, 10.391, 8.883], [8.522, 4.363, 1.128], [8.986, 9.382, 1.446], [5.695, 10.35, 8.021], [7.308, 1.399, 7.66]], "La": [[1.507, 7.795, 7.093], [9.021, 1.32, 0.135], [5.764, 4.433, 4.528]], "N": [[4.729, 3.276, 8.165], [1.573, 5.949, 2.184], [7.911, 7.612, 7.164], [5.44, 0.085, 1.472], [9.947, 9.539, 6.98], [0.15, 3.934, 8.857], [0.98, 8.624, 3.165], [5.917, 0.895, 7.597], [9.859, 7.797, 4.874], [2.314, 0.004, 1.218], [6.413, 5.208, 6.909], [2.638, 3.16, 1.942], [4.412, 4.307, 10.739], [9.822, 2.198, 4.479], [4.788, 2.366, 5.436], [0.827, 0.591, 6.006], [4.303, 1.609, 10.695], [8.191, 0.963, 8.67], [4.986, 10.609, 4.729], [10.262, 10.155, 4.562], [1.305, 5.404, 6.962], [2.322, 6.844, 4.9], [6.874, 9.59, 8.539], [7.908, 10.23, 1.116]], "O": [[7.822, 2.179, 6.634], [6.16, 7.235, 2.138], [3.17, 1.198, 7.344], [7.511, 9.476, 5.488], [2.08, 4.251, 4.345], [0.709, 2.063, 0.367], [7.42, 0.97, 4.293], [0.23, 3.487, 2.526], [9.034, 3.988, 10.691], [5.331, 2.859, 2.15], [10.537, 6.027, 10.725], [2.48, 3.094, 9.481], [6.747, 9.496, 3.052], [1.1, 1.15, 3.085], [8.022, 5.612, 1.335], [7.903, 3.611, 4.43], [4.452, 5.265, 2.445], [10.729, 8.017, 8.726], [7.813, 6.451, 3.842], [8.835, 8.053, 1.881], [8.619, 3.412, 2.103], [2.864, 8.268, 8.751], [3.538, 7.762, 2.63], [7.006, 2.185, 0.273], [9.184, 9.667, 9.37], [8.967, 5.546, 6.105], [4.104, 9.606, 10.247], [10.317, 9.942, 1.312], [0.846, 1.245, 8.686], [4.471, 6.935, 0.291], [3.914, 4.977, 6.142], [2.228, 5.895, 10.268], [8.686, 5.568, 8.691], [4.538, 9.665, 7.918], [10.022, 5.124, 3.85], [4.327, 5.929, 8.601], [1.372, 8.146, 0.622], [1.338, 3.048, 6.89]], "Si": [[8.81, 8.667, 5.988], [1.579, 1.495, 7.226], [9.606, 3.576, 3.435], [4.632, 6.857, 1.884], [7.902, 5.833, 7.29], [9.846, 4.988, 9.663], [0.19, 0.956, 4.392], [4.617, 1.941, 7.093], [9.223, 6.217, 4.672], [4.16, 3.855, 1.577], [2.093, 7.255, 3.314], [5.696, 1.701, 0.972], [1.752, 1.653, 1.663], [2.33, 5.309, 5.584], [1.104, 9.43, 1.588], [1.183, 6.522, 0.557], [3.949, 10.774, 0.531], [4.892, 4.872, 7.507], [1.593, 4.309, 2.784], [3.828, 5.809, 10.125], [6.604, 10.328, 4.418], [0.987, 2.604, 9.605], [8.204, 2.138, 5.07], [7.73, 6.92, 2.26], [4.06, 2.976, 9.718]]}}, "structure_relaxed_by_dft": {"cubic_cell_side_angstrom": 10.777, "positions_angstrom": {"B": [[7.206, 8.438, 7.911], [10.642, 8.823, 4.094], [4.833, 1.102, 4.932], [6.676, 10.128, 1.832], [10.6, 10.332, 6.04], [0.915, 4.226, 7.562], [3.789, 9.144, 9.001], [10.012, 9.016, 8.443], [8.077, 10.332, 8.884], [8.518, 4.34, 1.122], [8.986, 9.358, 1.439], [5.671, 10.333, 8.016], [7.3, 1.364, 7.662]], "La": [[1.555, 7.831, 7.067], [9.026, 1.291, 0.123], [5.76, 4.436, 4.516]], "N": [[4.726, 3.284, 8.156], [1.574, 5.965, 2.177], [7.898, 7.592, 7.156], [5.443, 0.091, 1.484], [9.933, 9.518, 6.992], [0.157, 3.958, 8.859], [0.977, 8.628, 3.155], [5.896, 0.889, 7.611], [9.846, 7.793, 4.864], [2.307, 0.029, 1.216], [6.414, 5.194, 6.874], [2.645, 3.186, 1.933], [4.422, 4.331, 10.725], [9.818, 2.187, 4.47], [4.788, 2.364, 5.434], [0.818, 0.596, 6.028], [4.315, 1.638, 10.715], [8.186, 0.911, 8.663], [4.992, 10.596, 4.76], [10.276, 10.15, 4.57], [1.321, 5.423, 6.955], [2.308, 6.847, 4.891], [6.841, 9.563, 8.52], [7.899, 10.194, 1.109]], "O": [[7.812, 2.143, 6.627], [6.172, 7.242, 2.098], [3.159, 1.205, 7.348], [7.51, 9.49, 5.511], [2.091, 4.251, 4.338], [0.704, 2.082, 0.374], [7.419, 0.966, 4.262], [0.249, 3.479, 2.521], [9.037, 3.971, 10.682], [5.341, 2.887, 2.158], [10.516, 6.04, 10.733], [2.488, 3.097, 9.477], [6.759, 9.486, 3.064], [1.124, 1.163, 3.107], [7.997, 5.585, 1.328], [7.89, 3.606, 4.431], [4.449, 5.292, 2.43], [10.75, 7.97, 8.698], [7.805, 6.435, 3.834], [8.853, 8.024, 1.87], [8.628, 3.396, 2.102], [2.849, 8.25, 8.797], [3.552, 7.782, 2.639], [7.027, 2.186, 0.297], [9.152, 9.585, 9.369], [8.976, 5.538, 6.103], [4.115, 9.634, 10.248], [10.307, 9.948, 1.316], [0.841, 1.262, 8.698], [4.451, 6.964, 0.278], [3.921, 4.983, 6.128], [2.217, 5.887, 10.263], [8.671, 5.568, 8.696], [4.508, 9.642, 7.916], [10.024, 5.118, 3.836], [4.336, 5.943, 8.586], [1.374, 8.158, 0.617], [1.333, 3.066, 6.885]], "Si": [[8.798, 8.655, 5.994], [1.567, 1.515, 7.233], [9.617, 3.565, 3.429], [4.634, 6.881, 1.868], [7.902, 5.818, 7.282], [9.84, 4.995, 9.665], [0.206, 0.952, 4.404], [4.612, 1.943, 7.092], [9.226, 6.208, 4.668], [4.166, 3.873, 1.564], [2.093, 7.271, 3.308], [5.711, 1.707, 0.994], [1.749, 1.682, 1.674], [2.331, 5.314, 5.577], [1.109, 9.443, 1.588], [1.176, 6.535, 0.554], [3.951, 0.017, 0.546], [4.895, 4.876, 7.495], [1.6, 4.329, 2.778], [3.819, 5.827, 10.107], [6.601, 10.32, 4.426], [0.989, 2.629, 9.61], [8.2, 2.128, 5.064], [7.735, 6.903, 2.246], [4.068, 2.99, 9.715]]}}, "notes_on_the_results": {"known_limit": "Over the 6 cells of amorphous Si₆₂B₃₁La₇ oxynitride with 38% N, 6 of the 75 B atoms have only two neighbours. The learned potential's fast quench often leaves such atoms, so boron's coordination here, and the properties that depend on it, needn't be a real glass's."}, "run_times": ["melt and quench on the learned potential PET-MAD-S 1.6 (with VASP's single points, to correct its pressure), 6 runs (101 to 103 atoms): 3,533 to 4,102 s each on 4 vCPUs (Intel Xeon).", "r²SCAN+rVV10 relaxation in VASP, 6 runs (101 to 103 atoms): 421 to 599 s each on 16 vCPUs (AMD EPYC).", "r²SCAN response to a field in VASP, 4 runs (101 to 103 atoms): 1,643 to 2,647 s each on 16 vCPUs (AMD EPYC).", "r²SCAN+rVV10 force constants in VASP, 4 runs (101 to 103 atoms): 556 to 1,044 s each on 16 vCPUs (Intel Xeon).", "r²SCAN+rVV10 elastic constants in VASP, 6 runs (101 to 103 atoms): 749 to 1,213 s each on 16 vCPUs (AMD EPYC).", "HSE06 levels in VASP, 4 runs (101 to 103 atoms): 201 to 252 s each on 16 vCPUs (AMD EPYC).", "r²SCAN+U levels in VASP, 4 runs (101 to 103 atoms): 133 to 207 s each on 4 vCPUs (AMD EPYC).", "r²SCAN+U optical spectrum in VASP, 4 runs (101 to 103 atoms): 351 to 795 s each on 16 vCPUs (AMD EPYC, Intel Xeon)."]}